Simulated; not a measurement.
{"formula": "CuIrTaO6", "space_group": "Pc", "property": "magnetic ordering temperature, exchange couplings and magnons", "method": {"name": "r²SCAN+U (U = 3 eV on Cu) fit to collinear orders' energies, with a classical Monte Carlo", "program": "The DFT code and UppASD 6.0.2", "known_error": "Our tests had too few crystals with such spins to give its error."}, "notes": ["These values belong to the calculated collinear order, which may well not be the real one, and another order would have others.", "The couplings are from the energies of collinear orders, with the relaxed crystal held. 51 runs were made, in cells of up to 72 atoms. The k-meshes have 30 to 50 points.", "Without a U, this fit gave KCuF₃ five times its measured temperature, so with spins on Cu its temperatures may be far too high.", "The model leaves out anisotropy, which can hold a collinear order against a small gain.", "The Curie–Weiss temperature is much rougher than an ordering temperature, and can have the wrong sign where couplings compete.", "A coupling's neighbours are the number of such pairs that an atom of its first site has, on average.", "With a U the couplings and magnons may still be too strong. Classical spins order too low, which can hide that in the temperature.", "The values leave out spin–orbit coupling.", "The remaining notes are on the crystal's structure and ground state.", "The magnetic orders were compared without spin–orbit coupling, which is strong on Ir, and can change which is lowest.", "r²SCAN+U can choose the wrong magnetic order, or give one to a crystal that really has none.", "Where Cu is beyond divalent, the gap and the moments can be false: r²SCAN with a U gave both to LaCuO₃, whose films are paramagnetic metals (Wang et al., arXiv:2504.07369, 2025).", "With a U, an order of the d orbitals can distort a crystal far more than it really does."], "caution": "Some of these results are doubtful; see the notes after them.", "values": {"neel_temperature_K": null, "mean_field_temperature_K": null, "curie_weiss_temperature_K": -55, "model_keeps_the_order": false, "magnon_bandwidth_meV": null, "mean_spins_with_what_they_induce_μB": {"Cu": 1.0, "Ir": 2.0}, "chief_couplings": [{"pair": "Cu–Ir", "distance_Å": 3.13, "neighbours": 1, "spins": "parallel", "J_meV": 6.8}, {"pair": "Cu–Ir", "distance_Å": 3.53, "neighbours": 1, "spins": "opposed", "J_meV": -7.6}, {"pair": "Cu–Ir", "distance_Å": 3.59, "neighbours": 1, "spins": "parallel", "J_meV": 7.4}, {"pair": "Cu–Ir", "distance_Å": 3.61, "neighbours": 1, "spins": "opposed", "J_meV": 7.4}, {"pair": "Cu–Ir", "distance_Å": 3.66, "neighbours": 1, "spins": "parallel", "J_meV": 13.5}, {"pair": "Cu–Ir", "distance_Å": 5.54, "neighbours": 1, "spins": "parallel", "J_meV": -3.4}, {"pair": "Cu–Ir", "distance_Å": 5.54, "neighbours": 1, "spins": "opposed", "J_meV": -2.2}, {"pair": "Cu–Ir", "distance_Å": 7.18, "neighbours": 1, "spins": "opposed", "J_meV": 0.46}, {"pair": "Cu–Ir", "distance_Å": 7.42, "neighbours": 1, "spins": "parallel", "J_meV": -0.41}, {"pair": "Ir–Ir", "distance_Å": 4.61, "neighbours": 2, "spins": "parallel", "J_meV": -6.4}, {"pair": "Ir–Ir", "distance_Å": 4.61, "neighbours": 2, "spins": "opposed", "J_meV": -6.2}, {"pair": "Ir–Ir", "distance_Å": 5.61, "neighbours": 2, "spins": "opposed", "J_meV": 1.2}, {"pair": "Ir–Ir", "distance_Å": 6.51, "neighbours": 2, "spins": "opposed", "J_meV": -7.9}, {"pair": "Cu–Cu", "distance_Å": 5.64, "neighbours": 2, "spins": "opposed", "J_meV": -0.35}, {"pair": "Cu–Cu", "distance_Å": 5.66, "neighbours": 2, "spins": "opposed", "J_meV": -0.8}, {"pair": "Cu–Cu", "distance_Å": 5.71, "neighbours": 2, "spins": "parallel", "J_meV": -1.8}]}, "structure": {"cell": {"a": 4.602, "b": 4.609, "c": 10.313, "beta": 115.5}, "sites": [["Cu", "2a", 0, 0.2477, 0], ["Ir", "2a", 0.3329, 0.2399, 0.3361], ["Ta", "2a", 0.6658, 0.2591, 0.6651], ["O", "2a", 0.0334, 0.056, 0.8288], ["O", "2a", 0.305, 0.4476, 0.5024], ["O", "2a", 0.3841, 0.0323, 0.1824], ["O", "2a", 0.608, 0.4758, 0.82], ["O", "2a", 0.6988, 0.0553, 0.5026], ["O", "2a", 0.9761, 0.4315, 0.174]], "relaxed_in": "r²SCAN+U (U = 3 eV on Cu)", "starting_structure": "a calculated one from the Alexandria database"}, "ground_state": {"method": "r²SCAN+U", "program": "dft", "energy_above_hull_meV_per_atom": 71, "magnetic_order": "antiferromagnetic"}, "notes_on_the_results": {"notes": ["They are fitted to E = −Σ J e·e over pairs of unit vectors, so a positive J favours parallel spins. There are 29 couplings, out to 7.5 Å, which take in those of longer bonds. Of the couplings, 13 are too small to tell from none, and taken as none. The fit has no separate term for 8 bonds within that reach, the shortest at 5.60 Å, so their couplings are either missing or taken in by others. The fit misses the energies by 0.43 meV per spin, where those energies span 40 meV per spin. So large a misfit could hide weak couplings that matter, so the results are rough. One of the orders lies 2.0 meV per spin below the calculated order.", "All of one atom's couplings add up to: Cu +24.5, Ir +38.7 meV. In such a sum each counts as positive where it favours this order. In the model, parallel spins lie 16 meV per spin above this order, with the structure held.", "Cooled in UppASD, the model ends in another collinear order, 2.3 meV per spin below this order. That gain is 12.9% of the cooled state's energy. In that state the Cu–Ir pairs at 3.59 Å that are parallel in this order have a mean cosine of −1.00, and the Cu–Ir pairs at 3.61 Å that are opposed in this order have a mean cosine of +1.00.", "In a classical Monte Carlo (UppASD) the cooled state orders at 77 K, against 143 K in mean field. Since that state isn't the collinear order that was calculated, neither of its temperatures is given as a value.", "With the same couplings, quantum spins that all had one S would have mean-field and Curie–Weiss temperatures (S + 1)/S times as large as these classical ones. But the model's moments differ in size, and if the real spins do too, no such factor holds.", "The remaining notes are on the crystal's structure and ground state.", "The crystal's relaxation began in space group P4_2nm with 18 atoms in the primitive cell, and didn't keep that symmetry.", "The ground state's band edges weren't searched for again with spin–orbit coupling, so its gap with that may be too wide.", "The crystal has moments on Ir, which has no U, and in our tests on such compounds the gap in r²SCAN+U was typically a third of HSE06's."]}, "run_times": {"this_property": ["r²SCAN+U single point, 51 runs (spin-polarised): from 36 s (36 atoms, 50 k-points) to 4.6 min (72 atoms, 30 k-points) on 16 vCPUs (Intel Xeon), summing to 1.7 h.", "UppASD, classical Heisenberg Monte Carlo temperature scan with the model's ground state (8 spins and 64 couplings per cell, supercells of some thousands of spins): 35 s on 16 vCPUs (AMD EPYC).", "Together these used 28 vCPU-hours."]}}